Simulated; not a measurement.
{"title": "H• breaking the Si–Si back bond of (*Si)₂(*SiI)SiI, on Si(100)-(2×1), with one I on each dimer atom", "sort": "a radical's attack on a back bond", "process": "chemical etching, by neutral molecules or atoms in a vacuum, with no ions, light or solvent", "equation": "(*Si)₂(*SiI)SiI + H(g) → Si49–H81–Si48, with the radical bridging the two atoms whose bond has parted", "notation": "A star marks an atom that is bound to the rest of the solid, a dot a dangling bond, and (g) one molecule or atom in the gas.", "surface": "Si(100)-(2×1), with one I on each dimer atom. It was made from the H-ended face, with I in place of each H.", "molecules": ["H, hydrogen atom"], "series": [{"series": "A radical breaks one of a surface atom's bonds (the surface: Si(100)-(2×1), with one I on each dimer atom; the site: 1; the bond: to *Si (a back bond); the atom's end groups: I; the atom's bonds to the solid: 3; the atom that the radical attacks: the reacting one)", "what_changes": "the etchant", "here": "H"}, {"series": "A radical breaks one of a surface atom's bonds (the etchant: H; the surface: Si(100)-(2×1), with one I on each dimer atom; the site: 1; the atom's end groups: I; the atom's bonds to the solid: 3; the atom that the radical attacks: the reacting one; the kind of bond: one to the solid)", "what_changes": "the bond", "here": "to *Si (a back bond)"}, {"series": "A radical breaks one of a surface atom's bonds (the etchant: H; the atom's end groups: I; the atom's bonds to the solid: 3; the atom that the radical attacks: the reacting one; the kind of bond: one to the solid)", "what_changes": "the surface and its site, and where an atom has unlike bonds the one that breaks", "here": "Si(100)-(2×1), with one I on each dimer atom; site 1; (*Si)₂(*SiI)SiI; bond to *Si (a back bond)"}, {"series": "A radical breaks one of a surface atom's bonds (the etchant: H; the surface: Si(100)-(2×1), with one X on each dimer atom; the site: 1; the bond: to *Si (a back bond); the atom's end groups: X; the atom's bonds to the solid: 3; the atom that the radical attacks: the reacting one)", "what_changes": "the halogen X", "here": "I"}], "method": {"slab": "The slab was cut from the bulk crystal, with 7 atomic layers and an H-capped back. The lowest 2 layers and their H are held. For this record DFT relaxed all but the 32 held atoms of the slab's 80 (Si₅₆H₁₆I₈), in a periodic cell of 10.87 by 10.87 Å at 90° (1.18 nm²) that is 25 Å high. The cell's sides and the held atoms' places were set beforehand, with our DFT code, another plane-wave PAW code.", "dft": "Plane-wave PAW DFT in VASP 6.6.1, with a cutoff of 500 eV, a 2×2 mesh of k-points shifted from Γ by 0.5 and 0.5 of a step, Gaussian smearing of 0.01 eV and a dipole correction. Each gas is one molecule in a box, at the same cutoff. The PAW datasets are VASP's H_GW, I and Si, whose projectors are applied in real space on slabs. Structures were converged on r²SCAN+rVV10's own forces, to 0.03 eV/Å unless a doubt says otherwise, by our optimiser, in which a learned potential only chooses the next point. Each energy is then a single point from a fresh start, with its total moment held at a whole number. Where a closed shell on a slab had orbitals that polarise easily, or a narrow gap, a start with opposed moments was tried too, and a triplet if that won, if the gap was narrow or, in r²SCAN+rVV10, if one atom had filled and empty levels close together. A molecule with a small gap was tried at other total moments. Other methods began from r²SCAN+rVV10's moments, and on a slab kept an open shell's total. The lowest state is given, and that search can miss a lower one. The values in HSE06-D3(BJ), rev-vdW-DF2 and RPBE are such single points on r²SCAN+rVV10's structures, and not those methods' own minima or saddles. RPBE has no dispersion term, so can put a state that dispersion binds, as it does a large adsorbed molecule, far too high. Short launches in RPBE start each run, seed its spins, and print the charges of r²SCAN+rVV10's orbitals, which they then hold still. Their energies and forces, of which VASP can warn, aren't used. HSE06's exact exchange is on VASP's coarser grid (PRECFOCK = Fast), which by an estimate puts about 1% of such cases off by 0.02 to 0.05 eV, or over 10% of a small value.", "search": "Paths were searched with the potential PET-MAD (PET-MAD-S 1.6, learned from r²SCAN without spin), with D3(BJ) added. From 2 choices of reacting atoms it relaxed 80 poses with the bonds half made, tried to climb from 6 of them to saddles, and drove the bonds from 26 other starts, and found 0 paths. A path, or another reaction altogether, may exist. Beside those counts, a second search from 26 new starts, with another learned potential, offered DFT no further path. Paths that begin after some other reaction were refused. Products with no other broken bond were also sought from every side of the bond. In a further try DFT led the etchant to the bond along 5 open lines, which PET-MAD had helped to choose. On a line, one of the etchant's atoms was held near points 0.2 Å apart while the rest relaxed roughly, and was then let go. Saddles were sought freely from the humps of any line that ended as asked. Of 5 starts, none gave the step's new bonds with no other change, and 5 took the etchant to another atom or bond. DFT then repeated 3 refused starts, from this try or the earlier searches, with the same step at any atom that is equivalent by symmetry now counting. That gave no whole path that could be used.", "zero_point_terms": "They are harmonic, from the vibrations of 9 atoms at and around the reacting bonds, with all the others held. DFT's are from central differences of 0.03 Å, which soften the turning of an X–H, so that a free H₂'s or HF's reads up to about 200i cm⁻¹. "}, "known_errors": ["For five abstractions of H from silanes and germane by H or Br atoms in the gas, whose measured activation energies are 0.03 to 0.22 eV, r²SCAN+rVV10 and HSE06-D3(BJ) gave no barrier, and CCSD(T) on r²SCAN+rVV10's paths was 67% too low, so all missed our mark. The highest step of one atom's removal didn't predict the measured activation energies of eight whole etches of Si and SiO₂, and missed our mark. Three of those, all by halogens or their atoms, had a stage for which no path to a stable product was found, and the other five were off by 0.8 eV on average (about 80%). These checks, and any counts of repeated searches, are from calculations in our DFT code, another code. The quickest 26 of 28 steps that were searched afresh in both codes had the same sort of outcome, though in one a search found only a part of the path. Their r²SCAN+rVV10 barriers and other energies differed by a mean 0.018 eV (under 2%), and by at most 0.05 eV but for two reaction energies (0.13 and 0.28 eV), whose searches probably found different products. The other 2 weren't compared.", "In a random 44 steps with a whole barrier, a harder search from another seed moved that by a mean 0.04 eV (3%), and lowered no highest saddle by over 0.05 eV, but in two it found only a barrier 0.3 or 0.5 eV (5 or 48%) higher. Of eight with a partial or stray path, it lowered one by 1.05 eV (75% of those barriers' mean). Of 11 with no barrier, it gave a saddle in one. ", "Energies are electronic ones, extrapolated to no smearing, with no zero-point, thermal or entropy terms and no spin–orbit coupling. They hold for this slab and coverage, and the slab's size wasn't varied for this case.", "So the lack of a path doesn't show that this step is hard."], "doubts": ["Semilocal DFT spreads an unpaired electron too widely, which usually lowers a radical's barriers, and can remove them.", "This face is ideally flat, whereas an etched wafer is rougher.", "Some of these results are doubtful; see the notes after them."], "reacting_bonds": {"mechanism_searched": "The radical binds to the reacting Si atom, and the bond parts. An attack on the bond's other atom is another step.", "where_the_product's_search_began": "directly", "bonds_to_form": ["Si49–H81"], "bonds_to_break": ["Si49–Si48"]}, "outcome": "No path for this step was found, so the barrier is unknown. The search ended thus: “The search with the potential found no path.” The product is the lowest that a separate search with the potential found, relaxed by DFT.", "values": [{"quantity": "barrier", "definition": "No path was found.", "eV": null}, {"quantity": "reaction energy", "definition": "The energy of the surface after the step less that of the reactants apart. It's negative where the step releases energy.", "eV": {"r²SCAN+rVV10": -1.05, "HSE06-D3(BJ)": -0.86, "rev-vdW-DF2": -1.14, "RPBE": -0.91}, "agreement": "The slab's 3 methods with dispersion agree on the sign, and span 0.28 eV, or 27% of r²SCAN+rVV10's value. RPBE, without dispersion, has the same sign as r²SCAN+rVV10.", "zero_point_term_to_add_eV": {"r²SCAN+rVV10": 0.15}}], "states": {"about": "All of these are r²SCAN+rVV10's, unless a key names another method. An atom's number is its place in the cell, and a bonded neighbour is any atom within about 1.3 times the sum of the covalent radii, which at a saddle can be a mere contact. Energies count from the surface before the step, with any arriving gas far away. Stiff vibrations are the harmonic ones above 1300 cm⁻¹, of the atoms around the reacting bonds alone. An atom's moment is that within its Voronoi cell. A slab's gap and edges are those of the whole thin slab at its k-points, surface states and underside included, so they aren't the material's own. Those points omit Γ, so they can overstate even the slab's gap, and serve only to compare states. The dipole is the whole cell's, and is positive where its positive end is on top. Bader's charges are left out where their basins were doubtful, and on a slab with covalent bonds between like atoms, where their signs can mislead. Hirshfeld's are on another scale, and are usually several times smaller. ", "in_order": [{"state": "the surface before the step", "is": "a minimum", "lengths_Å": {"Si49–Si48": 2.33}, "bonded_neighbours_Å": {"Si48": "Si49 2.33, Si36 2.35, Si33 2.37, Si56 2.38", "Si49": "Si48 2.33, Si41 2.33, Si52 2.41, I73 2.45"}, "hirshfeld_charges_e": {"Si48": -0.01, "Si49": 0.04}, "gap_eV": {"r²SCAN+rVV10": 1.4, "HSE06-D3(BJ)": 1.85}, "band_edges_from_the_vacuum_eV": {"r²SCAN+rVV10": {"highest_filled": -5.53, "lowest_empty": -4.13}, "HSE06-D3(BJ)": {"highest_filled": -5.84, "lowest_empty": -3.99}}, "dipole_e_Å": -0.28}, {"state": "the arriving gas", "is": "an atom of H", "bonded_neighbours_Å": {"H81": "none"}, "hirshfeld_charges_e": {"H81": 0.0}, "moments_muB": {"molecule": 1.0, "H81": 1.0}}, {"state": "the surface after the step", "is": "a minimum", "energy_eV": -1.05, "lengths_Å": {"Si49–H81": 1.6, "Si49–Si48": 3.22}, "stiff_vibrations_per_cm": [1380], "bonded_neighbours_Å": {"Si48": "H81 1.79, Si56 2.30, Si36 2.31, Si33 2.31", "Si49": "H81 1.60, Si52 2.39, Si41 2.40, I73 2.46", "H81": "Si49 1.60, Si48 1.79"}, "hirshfeld_charges_e": {"Si48": 0.03, "Si49": 0.11, "H81": -0.08}, "moments_muB": {"cell": 1.0, "Si48": 0.3, "Si49": 0.14, "H81": 0.11}, "gap_eV": {"r²SCAN+rVV10": 0.4, "HSE06-D3(BJ)": 0.66}, "band_edges_from_the_vacuum_eV": {"r²SCAN+rVV10": {"highest_filled": -4.63, "lowest_empty": -4.23}, "HSE06-D3(BJ)": {"highest_filled": -4.75, "lowest_empty": -4.09}}, "dipole_e_Å": -0.26, "other_bonds_since_the_reactants": "Si48–H81 formed"}]}, "structures": {"about": "Positions in Å of the reacting groups and the atoms that hold them, with the vacuum along +z. The minima and saddles are r²SCAN+rVV10's. The slab is periodic in its plane, so two bonded atoms may be printed a cell apart.", "the surface before the step": "Si33 0.00 5.44 12.48; Si36 2.72 2.72 12.23; Si41 4.17 6.75 13.72; Si48 1.40 3.98 13.72; Si49 3.17 4.99 14.85; Si52 4.86 3.28 14.99; Si56 0.57 2.15 14.99; I73 2.25 5.90 16.93", "the surface after the step": "Si33 -0.07 5.45 12.38; Si36 2.75 2.73 12.22; Si41 4.15 6.69 13.80; Si48 1.24 3.90 13.51; Si49 3.60 4.99 15.41; Si52 5.07 3.16 14.95; Si56 0.41 2.22 14.85; I73 3.62 5.25 17.85; H81 2.15 4.57 14.89"}, "notes_on_the_results": {"doubts": ["The layer is crowded, with a I of the reacting atom 3.76 Å from another atom's, and the energies include that strain or its relief."]}, "run_times": ["r²SCAN+rVV10 relaxation in VASP, with the learned potential PET-MAD choosing the steps (80 atoms): 516 s on 16 vCPUs (AMD EPYC).", "r²SCAN+rVV10 single point in VASP, after a rough start in RPBE, 8 runs (80 to 81 atoms): 361 to 622 s each on 32 vCPUs (AMD EPYC, Intel Xeon).", "search for the step's paths with the learned potential PET-MAD and D3(BJ), 2 runs (81 atoms): 2,035 to 2,951 s each on 16 vCPUs (AMD EPYC).", "starts for a second search with the learned potential PET-MAD and D3(BJ), 2 runs (81 atoms): 85 to 204 s each on 8 vCPUs (AMD EPYC).", "searches for saddles and their ends with a learned potential, and not DFT, 2 runs (81 atoms): 107 to 123 s each on one shared H100.", "search for the lowest product with the learned potential PET-MAD and D3(BJ), 2 runs (81 atoms): 210 to 244 s each on 16 vCPUs (AMD EPYC).", "r²SCAN+rVV10 relaxation in VASP, with the learned potential PET-MAD choosing the steps, 7 runs (80 to 81 atoms): 272 to 4,442 s each on 32 vCPUs (AMD EPYC, Intel Xeon).", "r²SCAN+rVV10 relaxation of a molecule in VASP, with the learned potential PET-MAD choosing the steps (1 atoms): 103 s on 8 vCPUs (AMD EPYC).", "r²SCAN+rVV10 single point of a molecule in VASP, after a rough start in RPBE (1 atoms): 146 s on 8 vCPUs (AMD EPYC).", "rev-vdW-DF2 single point of a molecule in VASP, after a rough start in RPBE (1 atoms): 72 s on 8 vCPUs (AMD EPYC).", "RPBE single point of a molecule in VASP, after a rough start in RPBE (1 atoms): 32 s on 8 vCPUs (Intel Xeon).", "HSE06-D3(BJ) single point of a molecule in VASP, after a rough start in RPBE (1 atoms): 55 s on 8 vCPUs (AMD EPYC).", "rev-vdW-DF2 single point in VASP, after a rough start in RPBE (80 atoms): 510 s on 16 vCPUs (AMD EPYC).", "RPBE single point in VASP, after a rough start in RPBE (80 atoms): 202 s on 16 vCPUs (AMD EPYC).", "HSE06-D3(BJ) single point in VASP, after a rough start in RPBE, 3 runs (80 to 81 atoms): 782 to 1,778 s each on 32 vCPUs (AMD EPYC, Intel Xeon).", "rev-vdW-DF2 single point in VASP, after a rough start in RPBE, 2 runs (81 atoms): 430 to 445 s each on 32 vCPUs (AMD EPYC).", "RPBE single point in VASP, after a rough start in RPBE, 2 runs (81 atoms): 274 to 297 s each on 32 vCPUs (AMD EPYC).", "r²SCAN+rVV10 force constants by finite differences in VASP, 4 runs (80 to 81 atoms): 2,144 to 6,376 s each on 32 vCPUs (AMD EPYC, Intel Xeon).", "r²SCAN+rVV10 force constants by finite differences in VASP (1 atoms): 307 s on 8 vCPUs (AMD EPYC).", "single points on a second search's paths with the learned potential PET-MAD and D3(BJ) (81 atoms): 30 s on 4 vCPUs (Intel Xeon).", "r²SCAN+rVV10 search for saddles and their ends in VASP, with the learned potential PET-MAD choosing the steps (81 atoms): 18,427 s on 32 vCPUs (Intel Xeon).", "search for open lines to the bond with the learned potential PET-MAD and D3(BJ) (81 atoms): 260 s on 16 vCPUs (AMD EPYC).", "r²SCAN+rVV10 search for a direct attack in VASP, with the learned potential PET-MAD choosing the steps, 8 runs (81 atoms): 2,898 to 7,643 s each on 32 vCPUs (AMD EPYC, Intel Xeon).", "search for an intact product with the learned potential PET-MAD and D3(BJ) (81 atoms): 274 s on 16 vCPUs (AMD EPYC)."]}